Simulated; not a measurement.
{"material": "Sn(100) on BeAl₂O₄(100) (olivine structure)", "family": "metal films on oxides and halides", "design": {"metal": "Sn(100)", "substrate": "BeAl2O4(100)"}, "interface": "Sn(100) on BeAl₂O₄(100) (olivine structure)", "metal_structure": "β-tin", "model": "A clean film on a clean face, at 0 K. It is strained to a common cell with at least six of its atoms to a layer, and never to a smaller one or a multiple of that, even where the two lattices match, so it usually meets the face at many different sites. The work of adhesion is the work to part them, or twice the metal's surface energy if that is less. The contact angle follows from it by the Young–Dupré equation.", "method": "r²SCAN+rVV10 with PAW at 450 eV, in the DFT code. The learned potential PET-MAD searched for the face's reconstruction and the film's placing, and DFT relaxed the lowest that it found, with the ceramic's lower half held and the film's outer layers rigid. There is no dipole correction. Each material's crystal and surface energy, and an insulator's band edges, were calculated once beforehand, and aren't among this design's timed runs.", "check_against_measurements": {"summary": "The work of adhesion was compared with published wetting, mostly read at second hand (Harding 1970, Ogino 1973, Li 1992, Gladkikh 2015, and others). Nearly all is of liquid drops, whose works were divided by 0.78, the median ratio of the liquids' measured tensions to the calculated surface energies. On 46 pairs, changes were 0.73 J/m² off, against 0.84 for predicting none, but changes of substrate alone were no better than predicting none, and Fe, Co and Ni on silica came out about 1 J/m² too low. So the least change is supported only for a change of metal. A single contact angle, fitted to all pairs, does better, at 0.60. Pairs that reacted in the laboratory were left out, though some are allowed here, such as Ti on MgO. The angle was not scored, and the height and the barrier are unchecked. Three pairs that were found later, on Y₂O₃ and BaTiO₃, were missed by 0.4 to 0.6 J/m², and leave those figures nearly as they are. Only 16 of the listed crystals were compared, so the rest are unchecked, as are films of Sb, Bi and compounds.", "properties": {"work of adhesion": {"bar": "missed, with an error in a change of 0.73 J/m² where at most 0.45 was allowed, and 73% of signs right where 80% were needed", "least_change_taken_as_resolved": "0.8 J/m²"}}, "failed": {"a work of adhesion's change between two substrates": "an error in a change of 0.68 J/m², against a bar of 0.45 and 0.60 for predicting no change"}}, "work_of_adhesion_J_per_m2": 0.87, "work_to_part_J_per_m2": 0.87, "work_to_part_before_sides_relax_J_per_m2": 1.47, "work_to_part_by_PET_MAD_J_per_m2": 0.52, "given_back_as_sides_relax_J_per_m2": {"film": 0.21, "ceramic": 0.39}, "contact_angle_degrees": 62, "metal_surface_energy_J_per_m2": 0.59, "ceramic_surface_energy_mean_of_both_faces_J_per_m2": 2.44, "first_layer_above_highest_ceramic_atom_angstrom": 2.22, "first_layer_to_nearest_ceramic_atom": {"Sn–Al": {"least_angstrom": 2.75, "mean_angstrom": 2.99, "film_atoms": 8, "film_atoms_near_the_least": 6, "near_means_within_angstrom": 0.35}, "Sn–O": {"least_angstrom": 2.23, "mean_angstrom": 2.87, "film_atoms": 8, "film_atoms_near_the_least": 2, "near_means_within_angstrom": 0.35}, "Sn–Be": {"least_angstrom": 3.34, "mean_angstrom": 3.68, "film_atoms": 8, "film_atoms_near_the_least": 3, "near_means_within_angstrom": 0.35}}, "in_the_top_angstrom_of_a_cell_of_the_bare_face": "4 O, 1 Al and 1 Be", "area_angstrom2": 72.4, "film_principal_strains": [0.0496, -0.0687], "angle_as_laid_between_film_shortest_in_plane_bond_and_face_shortest_repeat_degrees": 73.1, "k_mesh": [5, 2, 1], "electron_barrier_with_HSE06_edges_eV": 4.97, "ceramic_HSE06_gap_on_its_mesh_eV": 8.39, "barrier_range_over_the_middle_atoms_eV": 0.65, "barrier_definition": "The bulk's HSE06 conduction edge, lined up on the electrostatic potential at the slab's middle atoms, less the slab's r²SCAN+rVV10 Fermi level. The range is the span of those atoms' line-ups. That span is between single sites of a thin, relaxed slab, and isn't the mean's error. In 173 test designs the innermost atoms alone moved the mean by at most about 0.25 eV.", "bulk_HSE06_and_r2SCAN_edges_seconds_on_16_CPUs": 66, "crystals": ["BeAl₂O₄ is indexed in Pnma, with a = 9.386 Å, b = 5.464 Å, c = 4.415 Å, as DFT relaxed it. It started from the Crystallography Open Database's entry 9005861, which PET-MAD relaxed first."], "structure_relaxed_by_PET_MAD": {"cell_angstrom": [[-5.464, 0.0, 0.0], [0.0, -13.246, 0.0], [0.0, 0.0, 30.458]], "elements": ["Al", "Al", "Al", "O", "O", "O", "O", "O", "O", "Be", "Be", "Be", "O", "O", "O", "O", "O", "O", "Al", "Al", "Al", "Al", "Al", "Al", "O", "O", "O", "O", "O", "O", "Be", "Be", "Be", "O", "O", "O", "O", "O", "O", "Al", "Al", "Al", "Al", "Al", "Al", "O", "O", "O", "O", "O", "O", "Be", "Be", "Be", "O", "O", "O", "O", "O", "O", "Al", "Al", "Al", "Al", "Al", "Al", "O", "O", "O", "O", "O", "O", "Be", "Be", "Be", "O", "O", "O", "O", "O", "O", "Al", "Al", "Al", "Sn", "Sn", "Sn", "Sn", "Sn", "Sn", "Sn", "Sn", "Sn", "Sn", "Sn", "Sn", "Sn", "Sn", "Sn", "Sn", "Sn", "Sn", "Sn", "Sn", "Sn", "Sn", "Sn", "Sn", "Sn", "Sn", "Sn", "Sn", "Sn", "Sn", "Sn", "Sn"], "positions_angstrom": [[-4.1, -4.686, 5.519], [-4.1, -0.27, 5.519], [-4.1, -9.101, 5.519], [-0.084, -5.501, 5.5], [-0.084, -1.085, 5.5], [-0.084, -9.916, 5.5], [-2.651, -5.5, 5.5], [-2.651, -1.085, 5.5], [-2.651, -9.916, 5.5], [-1.367, -4.747, 6.069], [-1.367, -0.331, 6.069], [-1.367, -9.162, 6.069], [-1.367, -7.661, 6.333], [-1.367, -3.246, 6.333], [-1.367, -12.077, 6.333], [-4.099, -7.681, 6.449], [-4.099, -3.266, 6.449], [-4.099, -12.097, 6.449], [-0.07, -6.652, 7.04], [-0.07, -2.237, 7.04], [-0.07, -11.068, 7.04], [-2.664, -6.652, 7.04], [-2.664, -2.237, 7.04], [-2.664, -11.068, 7.04], [-1.367, -5.509, 7.7], [-1.367, -1.093, 7.7], [-1.367, -9.924, 7.7], [-4.099, -5.653, 7.851], [-4.099, -1.238, 7.851], [-4.099, -10.069, 7.851], [-4.099, -8.529, 8.078], [-4.099, -4.114, 8.078], [-4.099, -12.945, 8.078], [-5.369, -7.742, 8.639], [-5.369, -3.327, 8.639], [-5.369, -12.158, 8.639], [-2.829, -7.742, 8.64], [-2.829, -3.327, 8.64], [-2.829, -12.158, 8.64], [-1.366, -8.807, 9.202], [-1.366, -4.392, 9.202], [-1.366, -13.223, 9.202], [-4.099, -6.592, 9.647], [-4.102, -2.171, 9.654], [-4.094, -11.015, 9.65], [-0.099, -5.546, 10.216], [-0.088, -1.117, 10.211], [-0.082, -9.95, 10.224], [-2.654, -5.531, 10.219], [-2.641, -1.129, 10.217], [-2.638, -9.956, 10.208], [-1.382, -6.325, 10.826], [-1.361, -1.905, 10.831], [-1.358, -10.744, 10.825], [-1.375, -7.876, 10.945], [-1.364, -3.462, 10.95], [-1.363, -12.294, 10.94], [-4.088, -7.685, 11.168], [-4.138, -3.27, 11.177], [-4.067, -12.098, 11.16], [-5.426, -8.829, 11.807], [-5.434, -4.436, 11.778], [-5.406, 0.006, 11.795], [-2.777, -8.855, 11.76], [-2.786, -4.401, 11.804], [-2.765, -0.006, 11.801], [-1.382, -5.484, 12.392], [-1.352, -1.073, 12.385], [-1.372, -9.899, 12.39], [-4.113, -5.395, 12.557], [-4.089, -0.987, 12.545], [-4.088, -9.806, 12.572], [-4.136, -6.913, 12.704], [-4.085, -2.497, 12.726], [-4.088, -11.341, 12.73], [-5.434, -7.633, 13.298], [-5.429, -3.234, 13.443], [-5.397, -12.082, 13.272], [-2.79, -7.671, 13.361], [-2.783, -3.23, 13.283], [-2.77, -12.053, 13.382], [-1.364, -6.684, 13.645], [-1.417, -2.259, 13.649], [-1.316, -11.144, 13.61], [-5.6, -13.833, 15.937], [-5.253, -17.22, 15.63], [-5.484, -20.582, 16.241], [-5.673, -23.708, 16.103], [-2.874, -15.315, 16.189], [-2.6, -18.645, 15.977], [-2.999, -21.989, 15.332], [-3.027, -25.368, 16.029], [-2.838, -12.316, 19.112], [-2.78, -15.652, 19.085], [-2.77, -18.924, 18.931], [-2.843, -22.226, 19.039], [-5.577, -13.667, 18.96], [-5.518, -16.974, 19.073], [-5.52, -20.213, 19.133], [-5.593, -23.607, 19.027], [-5.55, -14.239, 22.024], [-5.55, -17.551, 22.024], [-5.55, -20.862, 22.024], [-5.55, -24.174, 22.024], [-2.818, -15.067, 22.024], [-2.818, -18.379, 22.024], [-2.818, -21.69, 22.024], [-2.818, -25.002, 22.024], [-2.818, -12.583, 24.958], [-2.818, -15.895, 24.958], [-2.818, -19.207, 24.958], [-2.818, -22.518, 24.958], [-5.55, -13.411, 24.958], [-5.55, -16.723, 24.958], [-5.55, -20.034, 24.958], [-5.55, -23.346, 24.958]]}, "structure_relaxed_by_DFT": {"cell_angstrom": [[-5.464, 0.0, 0.0], [0.0, -13.246, 0.0], [0.0, 0.0, 30.458]], "elements": ["Al", "Al", "Al", "O", "O", "O", "O", "O", "O", "Be", "Be", "Be", "O", "O", "O", "O", "O", "O", "Al", "Al", "Al", "Al", "Al", "Al", "O", "O", "O", "O", "O", "O", "Be", "Be", "Be", "O", "O", "O", "O", "O", "O", "Al", "Al", "Al", "Al", "Al", "Al", "O", "O", "O", "O", "O", "O", "Be", "Be", "Be", "O", "O", "O", "O", "O", "O", "Al", "Al", "Al", "Al", "Al", "Al", "O", "O", "O", "O", "O", "O", "Be", "Be", "Be", "O", "O", "O", "O", "O", "O", "Al", "Al", "Al", "Sn", "Sn", "Sn", "Sn", "Sn", "Sn", "Sn", "Sn", "Sn", "Sn", "Sn", "Sn", "Sn", "Sn", "Sn", "Sn", "Sn", "Sn", "Sn", "Sn", "Sn", "Sn", "Sn", "Sn", "Sn", "Sn", "Sn", "Sn", "Sn", "Sn", "Sn", "Sn"], "positions_angstrom": [[-4.1, -4.686, 5.519], [-4.1, -0.27, 5.519], [-4.1, -9.101, 5.519], [-0.084, -5.501, 5.5], [-0.084, -1.085, 5.5], [-0.084, -9.916, 5.5], [-2.651, -5.5, 5.5], [-2.651, -1.085, 5.5], [-2.651, -9.916, 5.5], [-1.367, -4.747, 6.069], [-1.367, -0.331, 6.069], [-1.367, -9.162, 6.069], [-1.367, -7.661, 6.333], [-1.367, -3.246, 6.333], [-1.367, -12.077, 6.333], [-4.099, -7.681, 6.449], [-4.099, -3.266, 6.449], [-4.099, -12.097, 6.449], [-0.07, -6.652, 7.04], [-0.07, -2.237, 7.04], [-0.07, -11.068, 7.04], [-2.664, -6.652, 7.04], [-2.664, -2.237, 7.04], [-2.664, -11.068, 7.04], [-1.367, -5.509, 7.7], [-1.367, -1.093, 7.7], [-1.367, -9.924, 7.7], [-4.099, -5.653, 7.851], [-4.099, -1.238, 7.851], [-4.099, -10.069, 7.851], [-4.099, -8.529, 8.078], [-4.099, -4.114, 8.078], [-4.099, -12.945, 8.078], [-5.369, -7.742, 8.639], [-5.369, -3.327, 8.639], [-5.369, -12.158, 8.639], [-2.829, -7.742, 8.64], [-2.829, -3.327, 8.64], [-2.829, -12.158, 8.64], [-1.366, -8.807, 9.202], [-1.366, -4.392, 9.202], [-1.366, -13.223, 9.202], [-4.099, -6.589, 9.636], [-4.099, -2.173, 9.645], [-4.094, -11.016, 9.64], [-0.096, -5.544, 10.21], [-0.085, -1.117, 10.212], [-0.08, -9.952, 10.226], [-2.651, -5.531, 10.216], [-2.638, -1.128, 10.215], [-2.638, -9.956, 10.206], [-1.38, -6.324, 10.817], [-1.359, -1.907, 10.825], [-1.356, -10.746, 10.817], [-1.376, -7.877, 10.935], [-1.361, -3.461, 10.942], [-1.364, -12.294, 10.938], [-4.096, -7.686, 11.157], [-4.126, -3.269, 11.17], [-4.062, -12.097, 11.158], [-5.432, -8.828, 11.803], [-5.43, -4.433, 11.766], [-5.406, 0.0, 11.786], [-2.778, -8.851, 11.742], [-2.778, -4.402, 11.798], [-2.763, -0.013, 11.792], [-1.376, -5.488, 12.38], [-1.352, -1.075, 12.385], [-1.375, -9.896, 12.388], [-4.109, -5.392, 12.542], [-4.087, -0.989, 12.534], [-4.088, -9.801, 12.569], [-4.136, -6.909, 12.674], [-4.077, -2.5, 12.703], [-4.091, -11.341, 12.706], [-5.432, -7.624, 13.286], [-5.426, -3.251, 13.397], [-5.397, -12.08, 13.243], [-2.789, -7.669, 13.318], [-2.775, -3.224, 13.278], [-2.772, -12.054, 13.373], [-1.37, -6.685, 13.638], [-1.4, -2.264, 13.65], [-1.314, -11.15, 13.598], [-5.642, -13.95, 15.858], [-5.205, -17.318, 15.53], [-5.59, -20.824, 16.237], [-5.659, -23.865, 16.049], [-2.942, -15.357, 16.206], [-2.57, -18.642, 15.862], [-3.066, -22.003, 15.249], [-3.059, -25.464, 15.946], [-2.884, -12.322, 19.045], [-2.801, -15.704, 19.071], [-2.744, -18.925, 18.793], [-2.855, -22.25, 18.977], [-5.617, -13.676, 18.851], [-5.52, -16.967, 18.957], [-5.471, -20.185, 19.074], [-5.601, -23.598, 18.932], [-5.559, -14.236, 21.95], [-5.559, -17.548, 21.95], [-5.559, -20.859, 21.95], [-5.559, -24.171, 21.95], [-2.827, -15.064, 21.95], [-2.827, -18.376, 21.95], [-2.827, -21.687, 21.95], [-2.827, -24.999, 21.95], [-2.827, -12.58, 24.883], [-2.827, -15.892, 24.883], [-2.827, -19.204, 24.883], [-2.827, -22.515, 24.883], [-5.559, -13.408, 24.883], [-5.559, -16.72, 24.883], [-5.559, -20.031, 24.883], [-5.559, -23.343, 24.883]]}, "notes_on_the_results": {"warnings": ["The ceramic's top, from which the height is taken, is at its highest Al, and 0.31 Å above the bare face's. Of the atoms in its outer 1 Å, 3 of 3 Al have risen by 0.28 to 0.33 Å and 1 of 3 Be has sunk by 0.10 Å. The rest have kept their heights within 0.1 Å."]}, "run_times": ["search of a film's placings with PET-MAD (116 atoms): 120 s on 16 vCPUs (AMD EPYC).", "r²SCAN+rVV10 relaxation of a slab, 5 runs (32 to 116 atoms): 37 to 480 s each on 16 vCPUs (AMD EPYC, Intel Xeon).", "r²SCAN+rVV10 levels of a slab (116 atoms): 91 s on 16 vCPUs (Intel Xeon)."]}